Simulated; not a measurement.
{"formula": "BeCdGe2P4", "space_group": "I-4", "property": "point defect", "of": {"defect": "Pm on Cd's site"}, "method": {"name": "HSE06 supercell at one k-point, with the atoms held where r²SCAN left them after a search in PBEsol, and corrected for its size, with the 4f electrons of Pm held in the core, as many as Pm³⁺ has", "program": "VASP 6.6.1, with our DFT code for the band gap and the permittivities, and pydefect 0.10.1 for the correction", "known_error": "This sort of defect wasn't checked systematically, but donors' levels deeper than 0.1 eV were 0.3 eV from measured ones on average, and anion vacancies' 0.5 eV; any level at which the 4f shell of Pm gains or loses an electron is missing, and so is any charge that needs one."}, "notes": ["Charges from +1 to −3 were calculated, in a supercell of 48 atoms whose images lie 10.1 Å apart. There, at one mean-value k-point, away from Γ, VASP relaxed 21 defect structures with PBEsol, and then, with r²SCAN, the best at each charge that the defect held. A relaxation stops, often at its first step in the second functional, once it is predicted to gain under 4 meV more in the first or 8 meV in the second, and that gain is counted. One that runs out of steps may have up to 50 meV left. The size correction (after Kumagai and Oba) uses a static permittivity of 12.0 to 12.4 by axis.", "The 4f electrons of Pm are held in the core, so any band edge, level or trapping that they would bring is left out.", "This Pm has its usual valence at a charge of +1, so at −1 the last electrons may be trapped on the host's atoms beside it. Only the nearest neighbours are listed, so longer bonds may be left out.", "The remaining notes are on the crystal's structure and ground state.", "The gap in r²SCAN is typically 20 to 30% too narrow, by our tests."], "structure": {"cell": {"a": 5.444, "c": 10.735}, "sites": [["Be", "2a", 0, 0, 0], ["Cd", "2c", 0, 0.5, 0.25], ["Ge", "2b", 0, 0, 0.5], ["Ge", "2d", 0, 0.5, 0.75], ["P", "8g", 0.2247, 0.2538, 0.8854]], "relaxed_in": "r²SCAN", "starting_structure": "a calculated one from the Open Quantum Materials Database"}, "values": {"host_band_gap_eV": 1.72, "stable_charges": [1, -1], "transition_levels": [{"charges": "+1/-1", "above_valence_band_eV": 1.35, "below_conduction_band_eV": 0.37}]}, "ground_state": {"method": "r²SCAN", "program": "our DFT code", "energy_above_hull_meV_per_atom": 44, "magnetic_order": "none"}, "notes_on_the_results": {"notes": ["VASP then ran HSE06 on four of the defect's structures and on the perfect cell, with the atoms held. Those are the states that were stable in r²SCAN or might become so, and the hybrid hasn't tested any other charge. The valence-band top is the perfect cell's highest level, moved by r²SCAN's step from its k-point to the true top, and the gap of 1.7 eV is HSE06's by our DFT code.", "As the Fermi level rises through the gap, the defect's charge goes from +1 to −1. (+1/−1) lies 1.35 eV above the valence-band top and 0.37 eV below the conduction-band bottom. It takes more than one electron at once (negative U), and there the charge 0 lies 0.30 eV higher.", "Counting from the valence-band top, the study from r²SCAN's energies, in the same gap, has (+1/−1) at 1.27 eV.", "At a charge of +1, it has 4 P at 2.67 to 2.74 Å, where Cd had 4 P at 2.50 Å, and lies 0.3 Å off the site. At a charge of −1, it has 4 P at 2.68 to 2.98 Å, 1 Ge at 2.89 Å and 1 Be at 3.11 Å, where Cd had 4 P at 2.50 Å, and lies 1.2 Å off the site, and one P atom has moved 1.3 Å away from the defect's site, and two P have formed a bond of 2.32 Å."]}, "run_times": {"this_property": ["Our DFT code, r²SCAN single point (8 atoms, 75 k-points): 9 s on 4 vCPUs (Intel Xeon Platinum 8259CL).", "Our DFT code, HSE06 single point with band energies (8 atoms, 5×5×5 k-mesh, bands at 4 k-points): 77 s on 16 vCPUs (Intel Xeon).", "Our DFT code, r²SCAN single point with band energies (8 atoms, 128 k-points, bands at 4 k-points): 9 s on 4 vCPUs (Intel Xeon).", "Our DFT code, r²SCAN DFPT Γ-point phonons, permittivity and Born charges with their ground state (8 atoms, 5×5×5 k-mesh, further k-points of its own for the field's response): 23 s on 16 vCPUs (AMD EPYC).", "pydefect, finite-size charge corrections, 28 runs: 1 to 3 s each on 4 vCPUs (AMD EPYC), summing to 56 s.", "Its runs, timed or not, include those on the perfect crystal, and the semilocal search for the defect's structures."]}}